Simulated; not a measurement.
{"formula": "RbK2Sn2Br7", "space_group": "Imm2", "property": "relaxed structure and formation energy", "method": {"name": "r²SCAN+rVV10", "program": "dft"}, "notes": ["The values with spin–orbit coupling rest on a further run, with no atom moved. All the others leave it out.", "The hull is built from a list of measured and predicted phases of these elements, in the same method. Most of those were relaxed by a learned potential and then loosely by DFT, which in a few left the potential's cell as it was.", "A label such as Br1 counts that element's sites, in the structure's order.", "The formation energy is relative to bcc Rb, bcc K, grey Sn and solid Br₂.", "Our list of phases has no other structure of this formula, so none was compared.", "The gap of a halide in r²SCAN+rVV10 is typically 25 to 35% too narrow, by our tests.", "With spin–orbit coupling a gap in r²SCAN+rVV10 is usually too narrow, so it needn't be nearer the real one than the gap without."], "caution": "Some of these results are doubtful; see the notes after them.", "structure": {"cell": {"a": 6.058, "b": 22.959, "c": 6.344}, "sites": [["Rb", "2a", 0, 0, 0], ["K", "4d", 0, 0.2617, 0.5056], ["Sn", "4d", 0, 0.3806, 0.9514], ["Br", "2b", 0, 0.5, 0.8402], ["Br", "4d", 0, 0.1144, 0.4485], ["Br", "4d", 0, 0.2496, 1.0097], ["Br", "4d", 0, 0.4017, 0.3644]], "relaxed_in": "r²SCAN+rVV10", "before_relaxation": {"source": "a calculated one from the Alexandria database", "space_group": "Imm2", "cell": {"a": 5.915, "b": 26.025, "c": 6.514}, "sites": [["Rb", "2a", 0, 0, 0], ["K", "4d", 0, 0.2775, 0.4222], ["Sn", "4d", 0, 0.3902, 0.9055], ["Br", "2b", 0, 0.5, 0.8165], ["Br", "4d", 0, 0.1127, 0.3521], ["Br", "4d", 0, 0.2727, 0.9248], ["Br", "4d", 0, 0.4031, 0.3232]]}}, "values": {"formation_energy_eV_per_atom": -1.368, "energy_above_hull_meV_per_atom": 66, "cohesive_energy_eV_per_atom": 3.03, "band_gap_eV": 1.96, "gap_is_direct": true, "least_direct_gap_eV": 1.96, "density_g_per_cm3": 3.61, "volume_Å3_per_atom": 36.77, "magnetic_order": "none", "formation_energy_with_spin_orbit_eV_per_atom": -1.361, "band_gap_with_spin_orbit_eV": 1.85, "least_direct_gap_with_spin_orbit_eV": 1.85, "dimensions_of_bonding": 3, "is_polar": true, "nearest_neighbours_Å": {"Sn–Br": 2.67, "K–Br": 3.04, "Rb–Br": 3.72}, "neighbours": {"Rb": "10 Br (2 at 3.72, 6 at 3.87 and 2 at 4.37 Å) [2 more Br at 5.17 Å]", "K": "6 Br at 3.04 to 3.40 Å [KBr₆ octahedron, uneven bonds, angles 79 to 111°]", "Sn": "5 Br (1 at 2.67, 1 at 2.83 and 3 at 3.03 Å) [SnBr₅ square pyramid]", "Br1": "2 Sn at 2.83 Å (151° apart) and 2 Rb at 3.72 Å", "Br2": "2 Sn at 3.03 Å (176° apart), 1 K at 3.40 Å and 2 Rb at 3.87 and 4.37 Å", "Br3": "1 Sn at 3.03 Å and 4 K (2 at 3.04, 1 at 3.16 and 1 at 3.21 Å)", "Br4": "1 Sn at 2.67 Å, 1 K at 3.34 Å and 2 Rb at 3.87 Å"}, "shortest_distances_of_other_pairs_Å": {"K–Sn": 3.93}, "lowest_mixture_of_other_formulas": [{"formula": "RbSn2Br5", "space_group": "I4/mcm", "share_of_atoms": 0.667, "formation_energy_eV_per_atom": -1.161, "structure_is_from": "the Materials Project"}, {"formula": "KBr", "space_group": "Fm-3m", "share_of_atoms": 0.333, "formation_energy_eV_per_atom": -1.979, "structure_is_from": "the Materials Project"}], "energy_above_that_mixture_meV_per_atom": 66}, "notes_on_the_results": {"notes": ["DFT reaches this structure both by itself and after a learned potential has taken the relaxation's first steps. No distortion of lower symmetry was looked for, except any that an order of spins or orbitals brings, so the crystal may be unstable against one.", "The crystal's relaxation moved far from the starting structure.", "Through its 5 Br, Sn shares corners with 3 Sn (Sn–Br–Sn 151 to 176°). That count leaves out Rb and K.", "No moments survive from a start with parallel spins.", "The band gap is direct, at the zone-boundary point k = (0.5, 0.5, 0.5). The valence bands are as high at the zone-boundary point k = (0.5, 0, 0.5), to within 0.01 eV. Here k is in the reciprocal axes of the conventional cell."], "on_the_method": {"known_error": "On compounds with a large volume per atom in our tests, it missed measured formation enthalpies by 0.06 eV per atom and volumes by 1.7% on average. Its competing phases and elements may have used any of our builds. Put on one zero, their energies agreed within 0.13 meV per atom in nine of ten, but about one magnetic run in fifty ended in another state."}}, "run_times": {"relaxation_and_ground_state": ["The learned potential PET-MAD, first guess at the structure, which DFT may not use (12 atoms): 15 s on 4 vCPUs (Intel Xeon).", "r²SCAN+rVV10 single point, 3 runs (12 atoms): from 13 s (15 k-points) to 31 s (24 k-points, spin-polarised) on 4 vCPUs (Intel Xeon), summing to 75 s.", "r²SCAN+rVV10 relaxation, 2 runs (12 atoms): 14 s (120 k-points, 2 steps) and 20 s (25 k-points, 13 steps) on 16 vCPUs (Intel Xeon).", "r²SCAN+rVV10 relaxation, 4 runs (12 atoms): from 18 s (24 k-points, 2 steps) to 53 s (24 k-points, 10 steps) on 4 vCPUs (Intel Xeon), summing to 2.7 min.", "r²SCAN+rVV10 single point with band energies, 3 runs (12 atoms, 24 k-points): from 11 s (bands at 27 k-points) to 19 s (bands at 61 k-points) on 16 vCPUs (Intel Xeon), summing to 42 s.", "r²SCAN+rVV10 single point with band energies (12 atoms, 24 k-points, bands at 15 k-points): 21 s on 4 vCPUs (Intel Xeon).", "r²SCAN+rVV10+SOC single point with band energies, 2 runs (12 atoms, 15 k-points): 23 s (with a search for the band edges over many further k-points) and 26 s (bands at 10 k-points) on 16 vCPUs (Intel Xeon).", "Together these used 51 vCPU-minutes."]}}